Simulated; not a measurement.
{"formula": "Mg2FeIr5Si2", "space_group": "P4/mbm", "property": "magnetic ground state among collinear orders", "method": {"name": "r²SCAN", "program": "dft", "known_error": "On metals of V to Ni other than oxides and halides in our tests, it told rightly whether a magnet has a net moment or is an antiferromagnet in 82 of 96, made strong magnets' net moments 14% too large on average, and gave moments to 13 of 22 that have no magnetic order. Its competing phases and elements may have used any of our builds. Put on one zero, their energies agreed within 0.13 meV per atom in nine of ten, but about one magnetic run in fifty ended in another state."}, "notes": ["The moments are spins alone, and a site's is that within a sphere whose radius is about 0.4 of its atom's shortest bond.", "A label such as Ir2 counts that element's sites, in the structure's order.", "The values with spin–orbit coupling rest on a further run, with no atom moved and the spins started along c. All the others leave it out.", "The polarisation is averaged over about 0.1 eV.", "Moments that are too large can reverse the polarisation's sign, as they do in iron.", "r²SCAN puts the magnetic metals Cr, Fe and Co too low in energy beside many of their compounds, so one that has been made can seem unstable, most of all where that element is among its competing phases.", "In our tests r²SCAN made most magnetic metals' net moments too large, a few by over half. A weak moment can be several times too large, and even a large one may not be real."], "caution": "Some of these results are doubtful; see the notes after them.", "values": {"magnetic_order": "ferromagnetic", "kind_of_order_is_decided_in_this_method": true, "net_moment_μB_per_formula_unit": 4.44, "magnetisation_T": 0.35, "site_moments_μB": {"Fe": 3.41, "Ir2": 0.24}, "spin_polarisation_at_fermi_level_percent": 4, "with_spin_orbit": {"sizes_of_spin_moments_μB": {"Fe": 3.39, "Ir": {"from": 0.03, "to": 0.25}}, "net_spin_moment_μB_per_formula_unit": 4.47}, "without_it_on_the_same_k_points": {"sizes_of_spin_moments_μB": {"Fe": 3.41, "Ir": {"from": 0.03, "to": 0.26}}, "net_spin_moment_μB_per_formula_unit": 4.53}, "list_of_orders": [{"order": "parallel spins", "energy_meV_per_magnetic_atom": 0}, {"order": "spins opposed in none of the Fe–Fe pairs at 3.28 Å and half at 6.68 Å", "energy_meV_per_magnetic_atom": 39}, {"order": "spins opposed in none of the Fe–Fe pairs at 3.28 Å and all at 6.68 Å", "energy_meV_per_magnetic_atom": 41}, {"order": "spins opposed in half of the Fe–Fe pairs at 3.28 Å and none at 6.68 Å", "energy_meV_per_magnetic_atom": 118}, {"order": "spins opposed in all of the Fe–Fe pairs at 3.28 Å and none at 6.68 Å", "energy_meV_per_magnetic_atom": 187}]}, "structure": {"cell": {"a": 9.43, "c": 3.296}, "sites": [["Mg", "4g", 0.1713, 0.6713, 0], ["Fe", "2a", 0, 0, 0], ["Ir", "2c", 0, 0.5, 0.5], ["Ir", "8j", 0.0716, 0.2025, 0.5], ["Si", "4g", 0.37, 0.87, 0]], "relaxed_in": "r²SCAN", "starting_structure": "a calculated one from the Alexandria database"}, "ground_state": {"method": "r²SCAN", "program": "dft", "energy_above_hull_meV_per_atom": 64}, "notes_on_the_results": {"notes": ["By their coarse meshes of k-points, the list's energies can be several meV off.", "This is the lowest state found from eight collinear starts. The list's distances and energies, per Fe, are from rougher runs with fewer k-points, on the structure relaxed from parallel spins. With the two compared states relaxed and with the full k-points, the best other state lies 33 meV per Fe higher. The list leaves out further states, from +199 up."]}}